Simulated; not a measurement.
{"formula": "RbAg2VO4", "space_group": "I-42m", "property": "Bader charges", "method": {"name": "r²SCAN, with Bader's analysis of the density", "program": "our DFT code", "known_error": "In our tests on over 100 crystals, our DFT code's and VASP's mean charges of an element differed by 0.01 e in the median, and by about 0.3 e at most, in perchlorates, where our DFT code's match a calculation with all the electrons."}, "notes": ["A Bader charge is not an oxidation state: in a salt it's usually smaller, and in an alloy it also counts how the atoms share the space.", "Our own script averages the atoms' charges, and gives any maximum of the density on a bond between two like atoms of a non-metal or metalloid to those atoms.", "The remaining notes are on the crystal's structure and ground state.", "r²SCAN puts Cu's and Ag's filled d levels too high, so such a compound's gap is typically 0.8 to 1.5 eV too narrow, and can close."], "structure": {"cell": {"a": 5.852, "c": 7.388}, "sites": [["Rb", "2a", 0, 0, 0], ["Ag", "4d", 0, 0.5, 0.25], ["V", "2b", 0, 0, 0.5], ["O", "8i", 0.1699, 0.1699, 0.3645]], "relaxed_in": "r²SCAN", "starting_structure": "a calculated one from the Alexandria database"}, "values": {"mean_charges_e": {"Rb": 0.85, "Ag": 0.67, "V": 2.22, "O": -1.1}, "mean_basin_volumes_Å3": {"Rb": 22.1, "Ag": 19.8, "V": 7.5, "O": 14.3}}, "ground_state": {"method": "r²SCAN", "program": "our DFT code", "energy_above_hull_meV_per_atom": 17, "magnetic_order": "none"}, "run_times": {"this_property": ["Our DFT code, r²SCAN single point with Bader charges (8 atoms, 7×7×7 k-mesh): 23 s on 4 vCPUs (Intel Xeon)."]}}